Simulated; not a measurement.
{"formula": "YAlO3", "space_group": "Pnma", "property": "relaxed structure and ground state", "method": {"name": "r²SCAN+D4", "program": "dft", "in_general": "The crystal is relaxed with density functional theory in a plane-wave PAW code, using r²SCAN+D4, with spin. That is r²SCAN, a meta-GGA functional, with the D4 correction for dispersion forces. DFT starts from a learned potential's guess (PET-MAD or PET-OMat) where that lies near the starting structure, and from the starting structure too where the guess goes far. A few collinear magnetic orders are tried wherever a moment survives, and the relaxation keeps the starting symmetry unless such an order lowers it. All this is at 0 K, for perfectly ordered crystals, without zero-point energy, spin–orbit coupling or a Hubbard U. D4 adds an attraction between pairs of atoms, whose strength goes by their elements, their numbers of neighbours and their estimated charges, and a term for triples. For many elements the pairs' strength can change abruptly with the number of neighbours, which put steps of up to 40 meV per atom in the energies of their measured crystals as we scaled the cells. Such steps turned up with Be, Na, Mg, K, Ca, Cr, Mn, Fe, Co, Ni, Rb, Sr, Tc, Ru, Pd, In, Sn, Cs, Ba, Eu, Re, Os, Tl and Pb, though seldom with some of them. Smaller ones, of up to about 7 meV per atom, also turned up with some of the other elements, most often Mo and W."}, "values": {"volume_Å3_per_atom": 10.11, "density_g_per_cm3": 5.39, "formation_energy_eV_per_atom": -3.697, "band_gap_eV": 6.27, "least_direct_gap_eV": 6.27, "magnetic_order": "none"}, "structure": {"cell": {"a": 5.311, "b": 7.361, "c": 5.17}, "sites": [["Y", "4c", 0.0524, 0.25, 0.4881], ["Al", "4a", 0, 0, 0], ["O", "4c", 0.4786, 0.25, 0.5838], ["O", "8d", 0.2067, 0.5442, 0.7064]], "relaxed_in": "r²SCAN+D4", "starting_structure": "a calculated one from the Materials Project", "before_relaxation": {"space_group": "Pnma", "cell": {"a": 5.317, "b": 7.372, "c": 5.176}, "sites": [["Y", "4c", 0.0523, 0.25, 0.4881], ["Al", "4a", 0, 0, 0], ["O", "4c", 0.4787, 0.25, 0.5832], ["O", "8d", 0.2066, 0.5439, 0.7063]]}}, "notes_on_the_results": {"notes": ["Relaxed YAlO₃: space group Pnma, 20 atoms in the primitive cell, 10.11 Å³ per atom, 5.39 g/cm³", "Neighbours: Y has 8 O at 2.25 to 2.58 Å [1 more O at 2.98 Å]. Al has 6 O (2 at 1.89, 2 at 1.90 and 2 at 1.92 Å) [AlO₆ octahedron]. O1 has 2 Al at 1.89 Å (153° apart) and 2 Y at 2.25 and 2.32 Å. O2 has 2 Al at 1.90 and 1.92 Å (152° apart) and 3 Y (1 at 2.28, 1 at 2.46 and 1 at 2.58 Å). The shortest Y–Al distance is 3.01 Å, Y–Y 3.62 Å and Al–Al 3.68 Å.", "Formation energy: −3.697 eV per atom, from hcp Y (space group P6_3/mmc, ferromagnetic in r²SCAN+D4, unlike the real metal; the moments lower it by about 40 meV per atom), fcc Al (space group Fm-3m) and O₂ molecules.", "Magnetism: no moments survive from a start with parallel spins.", "Band gap (r²SCAN+D4): 6.27 eV, direct, at Γ. The conduction bands are as low at a point near k = (0, 0, 0.13), to within 0.01 eV. Here k is in the reciprocal axes of the conventional cell."]}, "run_times": {"this_calculation": ["r²SCAN+D4 single point, 2 runs (20 atoms): 8 s (200 k-points) and 12 s (54 k-points, spin-polarised) on 4 vCPUs.", "r²SCAN+D4 relaxation (20 atoms, 54 k-points, 6 steps): 5 s on 16 vCPUs (Intel Xeon).", "r²SCAN+D4 single point with band energies (20 atoms, 54 k-points, bands at 80 k-points): 10 s on 16 vCPUs (Intel Xeon).", "r²SCAN+D4 single point with band energies (20 atoms, 54 k-points, bands at 12 k-points): 5 s on 4 vCPUs (AMD EPYC).", "Together these used 5.7 vCPU-minutes."]}}